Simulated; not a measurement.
{"formula": "Na3Tl3VCl8", "space_group": "R-3m", "property": "relaxed structure and formation energy", "method": {"name": "r²SCAN+U+rVV10 (U = 1 eV on V)", "program": "our DFT code", "known_error": "On oxides and halides with a U in our tests, it missed measured formation enthalpies by 0.03 eV per atom and volumes by 2% on average. Its competing phases and elements may have used any of our builds. Put on one zero, their energies agreed within 0.13 meV per atom in nine of ten, but about one magnetic run in fifty ended in another state."}, "notes": ["A learned potential took the relaxation's first steps, and DFT finished it. No distortion of lower symmetry was looked for, except any that an order of spins or orbitals brings, so the crystal may be unstable against one.", "The values with spin–orbit coupling rest on a further run, with no atom moved and the spins started along c. All the others leave it out. In our tests on six compounds, our DFT code and VASP differed by 0.01 eV per atom on average in the coupling's effect on the formation energy.", "The hull is built from a list of measured and predicted phases of these elements, in the same method. Most of those were relaxed by a learned potential and then loosely by DFT, which in a few left the potential's cell as it was.", "The energies of the metals with a U, and of O₂, F₂ and Cl₂, each have a shift that is fitted to measured formation enthalpies.", "A label such as Cl1 counts that element's sites, in the structure's order.", "The formation energy is relative to bcc Na, hcp Tl, V's fitted energy and Cl₂'s fitted energy.", "Our list of phases has no other structure of this formula, so none was compared.", "In our tests on five chlorides and bromides, the gap in r²SCAN with a U was up to 1.5 eV too narrow.", "With spin–orbit coupling a gap in r²SCAN+U+rVV10 is usually too narrow, so it needn't be nearer the real one than the gap without.", "r²SCAN+U+rVV10 can choose the wrong magnetic order, or give one to a crystal that really has none."], "caution": "Some of these results are doubtful; see the notes after them.", "values": {"formation_energy_eV_per_atom": -1.59, "energy_above_hull_meV_per_atom": 41, "band_gap_eV": 1.83, "gap_is_direct": false, "least_direct_gap_eV": 1.9, "density_g_per_cm3": 4.16, "volume_Å3_per_atom": 27.07, "magnetic_order": "ferromagnetic", "kind_of_order_is_decided_in_this_method": false, "net_moment_μB_per_formula_unit": 3.0, "formation_energy_with_spin_orbit_eV_per_atom": -1.554, "band_gap_with_spin_orbit_eV": 1.67, "dimensions_of_bonding": 3, "is_polar": false, "nearest_neighbours_Å": {"V–Cl": 2.54, "Na–Cl": 2.76, "Tl–Cl": 3.15}, "neighbours": {"Na": "6 Cl (2 at 2.76 and 4 at 2.80 Å) [NaCl₆ octahedron, angles 78 to 102°]", "Tl": "6 Cl (2 at 3.15 and 4 at 3.16 Å)", "V": "6 Cl at 2.54 Å [VCl₆ octahedron]", "Cl1": "3 Na at 2.76 Å and 3 Tl at 3.15 Å", "Cl2": "1 V at 2.54 Å, 2 Na at 2.80 Å and 2 Tl at 3.16 Å"}, "shortest_distances_of_other_pairs_Å": {"Na–Na": 3.98, "Na–V": 3.98, "Tl–Tl": 3.98}, "lowest_mixture_of_other_formulas": [{"formula": "NaCl", "space_group": "Fm-3m", "share_of_atoms": 0.4, "formation_energy_eV_per_atom": -2.091, "structure_is_from": "the Materials Project"}, {"formula": "TlVCl3", "space_group": "P6_3/mmc", "share_of_atoms": 0.333, "formation_energy_eV_per_atom": -1.456, "structure_is_from": "the Materials Project"}, {"formula": "TlCl", "space_group": "Pm-3m", "share_of_atoms": 0.267, "formation_energy_eV_per_atom": -1.158, "structure_is_from": "the Materials Project"}], "energy_above_that_mixture_meV_per_atom": 41}, "structure": {"cell": {"a": 7.97, "c": 22.142}, "sites": [["Na", "9d", 0.5, 0, 0.5], ["Tl", "9e", 0.5, 0, 0], ["V", "3b", 0, 0, 0.5], ["Cl", "6c", 0, 0, 0.2359], ["Cl", "18h", 0.1521, 0.8479, 0.5643]], "relaxed_in": "r²SCAN+U+rVV10 (U = 1 eV on V)", "before_relaxation": {"source": "a calculated one from the Alexandria database", "space_group": "R-3m", "cell": {"a": 8.204, "c": 22.255}, "sites": [["Na", "9d", 0.5, 0, 0.5], ["Tl", "9e", 0.5, 0, 0], ["V", "3b", 0, 0, 0.5], ["Cl", "6c", 0, 0, 0.2364], ["Cl", "18h", 0.1479, 0.8521, 0.5635]]}}, "notes_on_the_results": {"notes": ["Another state ties with parallel spins, which are shown by convention.", "Through its 6 Cl, Na shares edges with 4 Na, 4 Tl and 2 V, and corners with 6 Tl. Through its 6 Cl, Tl shares edges with 4 Na, 4 Tl and 2 V, and corners with 6 Na. Through its 6 Cl, V shares edges with 6 Na and 6 Tl.", "The magnetic order is undecided, since the lowest states are too close to rank with confidence. The spins lie 8.0 Å or more apart and hardly couple, so they would be paramagnetic at all but the lowest temperatures.", "Occupations of the d shells' natural orbitals, out of 1 for each spin, with U = 1 eV on V: V, majority 0.99 × 3, 0.15 × 2 and minority 0.12 × 2, 0.03 × 3.", "The band gap is indirect, from the zone-boundary point k = (0.5, 0, 0.5) to Γ. Both edges of the gap belong to the majority spin. The least direct gap within one spin lies at Γ. Here k is in the reciprocal axes of the conventional cell."]}, "run_times": {"relaxation_and_ground_state": ["The learned potential PET-OMat, first guess at the structure, which DFT may not use (15 atoms): 10 s on 4 vCPUs (AMD EPYC).", "Our DFT code, r²SCAN+U+rVV10 single point, 5 runs (15 atoms): from 9 s (25 k-points, light settings) to 19 s (25 k-points, spin-polarised) on 4 vCPUs (Intel Xeon), summing to 71 s.", "Our DFT code, r²SCAN+U+rVV10 single point, 3 runs (30 atoms, spin-polarised, light settings): from 10 s (16 k-points) to 17 s (18 k-points) on 16 vCPUs (Intel Xeon), summing to 39 s.", "Our DFT code, r²SCAN+U+rVV10 relaxation, 4 runs (spin-polarised): from 11 s (15 atoms, 100 k-points, 2 steps) to 19 s (30 atoms, 64 k-points, 2 steps) on 16 vCPUs, summing to 59 s.", "Our DFT code, r²SCAN+U+rVV10 single point with band energies, 3 runs (15 atoms, spin-polarised): from 7 s (128 k-points, bands at 22 k-points) to 17 s (128 k-points, bands at 38 k-points) on 16 vCPUs, summing to 32 s.", "Our DFT code, r²SCAN+U+rVV10+SOC single point with band energies, 2 runs (15 atoms, 16 k-points): 14 s (with a search for the band edges over many further k-points) and 19 s (bands at 11 k-points) on 16 vCPUs (Intel Xeon).", "Together these used 49 vCPU-minutes."]}}